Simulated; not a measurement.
{"formula": "CaNb3O6", "space_group": "Immm", "property": "relaxed structure and formation energy", "method": {"name": "r²SCAN", "program": "dft", "known_error": "On oxides and halides in our tests, it missed measured formation enthalpies by 0.07 eV per atom and volumes by 1% on average. Its competing phases and elements may have used any of our builds. Put on one zero, their energies agreed within 0.13 meV per atom in nine of ten, but about one magnetic run in fifty ended in another state."}, "notes": ["A learned potential took the relaxation's first steps, and DFT finished it. No distortion of lower symmetry was looked for, except any that an order of spins or orbitals brings, so the crystal may be unstable against one.", "The hull is built from a list of measured and predicted phases of these elements, in the same method. Most of those were relaxed by a learned potential and then loosely by DFT, which in a few left the potential's cell as it was.", "In our tests the cohesive energies of 22 transition metals missed by 0.4 eV per atom on average, and a compound carries its elements' errors in proportion.", "A label such as Nb1 counts that element's sites, in the structure's order.", "The formation energy is relative to fcc Ca, bcc Nb and O₂ molecules.", "Our list of phases has no other structure of this formula, so none was compared.", "Its gap is called direct or indirect in the zone of the magnetic cell, which is twice as large as the crystal's primitive cell and folds its bands.", "r²SCAN can choose the wrong magnetic order, or give one to a crystal that really has none."], "caution": "Some of these results are doubtful; see the notes after them.", "structure": {"cell": {"a": 6.707, "b": 7.074, "c": 10.277}, "sites": [["Ca", "4e", 0.2474, 0, 0], ["Nb", "4f", 0.3071, 0.5, 0], ["Nb", "8l", 0, 0.2242, 0.2766], ["O", "4i", 0, 0, 0.158], ["O", "4j", 0.5, 0, 0.1594], ["O", "16o", 0.2288, 0.3025, 0.1342]], "relaxed_in": "r²SCAN", "before_relaxation": {"source": "a calculated one from the Open Quantum Materials Database", "space_group": "Immm", "cell": {"a": 6.714, "b": 7.118, "c": 10.308}, "sites": [["Ca", "4e", 0.2465, 0, 0], ["Nb", "4f", 0.3057, 0.5, 0], ["Nb", "8l", 0, 0.2251, 0.2789], ["O", "4i", 0, 0, 0.1588], ["O", "4j", 0.5, 0, 0.1577], ["O", "16o", 0.2252, 0.3022, 0.134]]}}, "values": {"formation_energy_eV_per_atom": -2.882, "energy_above_hull_meV_per_atom": 12, "cohesive_energy_eV_per_atom": 6.72, "band_gap_eV": 0.16, "gap_is_direct": false, "least_direct_gap_eV": 0.21, "density_g_per_cm3": 5.65, "volume_Å3_per_atom": 12.19, "magnetic_order": "antiferromagnetic", "kind_of_order_is_decided_in_this_method": true, "net_moment_μB_per_formula_unit": 0.0, "dimensions_of_bonding": 3, "is_polar": false, "nearest_neighbours_Å": {"Nb–O": 2.0, "Ca–O": 2.32}, "neighbours": {"Ca": "8 O (2 at 2.32, 2 at 2.36 and 4 at 2.55 Å) [distorted CaO₈ cube]", "Nb1": "4 O at 2.03 Å and 5 Nb (1 at 2.59 and 4 at 3.08 Å)", "Nb2": "6 O at 2.00 to 2.19 Å and 2 Nb at 3.08 Å [NbO₆ octahedron, angles 73 to 126°]", "O1": "2 Nb at 2.00 Å (105° apart) and 2 Ca at 2.32 Å", "O2": "2 Nb at 2.06 Å (143° apart) and 2 Ca at 2.36 Å", "O3": "3 Nb (1 at 2.03, 1 at 2.05 and 1 at 2.19 Å) and 1 Ca at 2.55 Å"}, "shortest_distances_of_other_pairs_Å": {"Ca–Ca": 3.32, "Ca–Nb": 3.46}, "lowest_mixture_of_other_formulas": [{"formula": "CaNb4O8", "space_group": "Cm", "share_of_atoms": 0.65, "formation_energy_eV_per_atom": -2.875, "structure_is_from": "the Materials Project"}, {"formula": "CaNb2O4", "space_group": "Pbcm", "share_of_atoms": 0.35, "formation_energy_eV_per_atom": -2.928, "structure_is_from": "the Materials Project"}], "energy_above_that_mixture_meV_per_atom": 12}, "notes_on_the_results": {"notes": ["Through its 8 O, Ca shares edges with 2 Ca and 10 Nb. Through its 4 O, Nb1 shares edges with 2 Ca, and corners with 8 Nb (Nb–O–Nb 98 to 144°). Through its 6 O, Nb2 shares edges with 4 Ca and 2 Nb, and corners with 6 Nb (Nb–O–Nb 98 to 144°).", "The relaxed crystal is itself among the listed phases, one from OQMD.", "In r²SCAN, a gap as narrow as this crystal's is often half the real one, or less."]}, "run_times": {"relaxation_and_ground_state": ["The learned potential PET-MAD, first guess at the structure, which DFT may not use (20 atoms): 10 s on 4 vCPUs (Intel Xeon).", "r²SCAN single point, 2 runs (20 atoms): 10 s (48 k-points, spin-polarised) and 14 s (5×5×5 k-mesh, light settings) on 4 vCPUs (AMD EPYC).", "r²SCAN single point, 12 runs (spin-polarised): from 7 s (20 atoms, 5×5×5 k-mesh, light settings) to 39 s (40 atoms, 192 k-points) on 16 vCPUs (AMD EPYC), summing to 3.5 min.", "r²SCAN relaxation (20 atoms, 192 k-points, spin-polarised, 7 steps): 86 s on 4 vCPUs (Intel Xeon 6975P-C).", "r²SCAN relaxation (40 atoms, 36 k-points, spin-polarised, 5 steps): 28 s on 16 vCPUs (AMD EPYC).", "r²SCAN single point with band energies, 2 runs (40 atoms, 192 k-points, spin-polarised): 61 s (bands at 23 k-points) and 82 s (bands at 79 k-points) on 16 vCPUs (AMD EPYC).", "Together these used 1.8 vCPU-hours."]}}